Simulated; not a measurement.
{"formula": "PbMnF6", "space_group": "Fm-3m", "property": "magnetic ground state among collinear orders", "method": {"name": "r²SCAN+U (U = 1.7 eV on Mn)", "program": "dft", "known_error": "On oxides and halides with a U in our tests, it told rightly whether a magnet has a net moment or is an antiferromagnet in 158 of 184, missed measured ordered moments by 0.3 μB on average, and gave an order to 10 of 11 that really have none. Its competing phases and elements may have used any of our builds. Put on one zero, their energies agreed within 0.13 meV per atom in nine of ten, but about one magnetic run in fifty ended in another state."}, "notes": ["The moments are spins alone, and a site's is that within a sphere whose radius is about 0.4 of its atom's shortest bond.", "The values with spin–orbit coupling rest on a further run, with no atom moved and the spins started along c. All the others leave it out.", "In our tests on five chlorides and bromides, the gap in r²SCAN with a U was up to 1.5 eV too narrow. We have tested no fluoride, whose gap may be several eV too narrow.", "With spin–orbit coupling a gap in r²SCAN+U is usually too narrow, so it needn't be nearer the real one than the gap without."], "caution": "Some of these results are doubtful; see the notes after them.", "structure": {"cell": {"a": 8.467}, "sites": [["Pb", "4a", 0, 0, 0], ["Mn", "4b", 0.5, 0.5, 0.5], ["F", "24e", 0.2857, 0, 0]], "relaxed_in": "r²SCAN+U (U = 1.7 eV on Mn)", "starting_structure": "a calculated one, made by putting other elements into a structure from the Materials Project or the Crystallography Open Database and relaxing it with the learned potential PET-OMat"}, "values": {"magnetic_order": "antiferromagnetic", "kind_of_order_is_decided_in_this_method": true, "net_moment_μB_per_formula_unit": 0.0, "site_moments_μB": {"Mn": [2.54, -2.54]}, "with_spin_orbit": {"sizes_of_spin_moments_μB": {"Mn": 2.54}}, "without_it_on_the_same_k_points": {"sizes_of_spin_moments_μB": {"Mn": 2.54}}, "list_of_orders": [{"order": "the ground state's order (spins opposed in half of the Mn–Mn pairs at 5.99 Å)", "energy_meV_per_magnetic_atom": -3.9}, {"order": "spins opposed in 2/3 of the Mn–Mn pairs at 5.99 Å", "energy_meV_per_magnetic_atom": -2.5}, {"order": "parallel spins", "energy_meV_per_magnetic_atom": 0}, {"order": "no moments", "energy_meV_per_magnetic_atom": 3975}]}, "ground_state": {"method": "r²SCAN+U", "program": "dft", "energy_above_hull_meV_per_atom": 43}, "notes_on_the_results": {"notes": ["By their coarse meshes of k-points, the list's energies can be several meV off.", "The crystal lies 43 meV per atom above another structure of this formula, one from our own calculations in space group R-3m.", "Spins are opposed in half of the Mn–Mn pairs at 5.99 Å and in all at 8.47 Å. The spins form alternating (111) layers, 4.9 Å apart.", "This is the lowest state found from four collinear starts. The list's distances and energies, per Mn, are from rougher runs with fewer k-points, on the structure relaxed from parallel spins. With the full k-points, and relaxed only where that promised a gain, this state lies 3.7 meV per Mn below parallel spins. Relaxing this order promised next to no gain, so its structure is the one to which the parallel start relaxed. In the list, the state at +3975 is a metal."]}}